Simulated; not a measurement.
{"formula": "Cu2PdF8", "space_group": "C2/m", "property": "magnetic ground state among collinear orders", "method": {"name": "r²SCAN+U+rVV10 (U = 3 eV on Cu)", "program": "dft", "known_error": "It can choose the wrong order, or give one to a crystal that really has none, and on three antiferromagnets of divalent Cu in our tests, r²SCAN with a U made the strongest coupling 1.3 to 1.9 times the measured one. Its competing phases and elements may have used any of our builds. Put on one zero, their energies agreed within 0.13 meV per atom in nine of ten, but about one magnetic run in fifty ended in another state."}, "notes": ["The moments are spins alone, and a site's is that within a sphere whose radius is about 0.4 of its atom's shortest bond.", "A label such as F2 counts that element's sites, in the structure's order.", "In our tests on five chlorides and bromides, the gap in r²SCAN with a U was up to 1.5 eV too narrow. We have tested no fluoride, whose gap may be several eV too narrow.", "Where Cu is beyond divalent, the gap and the moments can be false: r²SCAN with a U gave both to LaCuO₃, whose films are paramagnetic metals (Wang et al., arXiv:2504.07369, 2025)."], "caution": "Some of these results are doubtful; see the notes after them.", "structure": {"cell": {"a": 7.915, "b": 7.081, "c": 4.833, "beta": 102.77}, "sites": [["Cu", "4i", 0.3234, 0, 0.526], ["Pd", "2a", 0, 0, 0], ["F", "4i", 0.1856, 0, 0.8037], ["F", "4i", 0.4475, 0, 0.2426], ["F", "8j", 0.1306, 0.1744, 0.2703]], "relaxed_in": "r²SCAN+U+rVV10 (U = 3 eV on Cu)", "starting_structure": "a calculated one from the Alexandria database"}, "values": {"magnetic_order": "antiferromagnetic", "kind_of_order_is_decided_in_this_method": true, "net_moment_μB_per_formula_unit": 0.0, "site_moments_μB": {"Cu": [0.77, -0.77], "F2": [0.13, -0.13]}, "list_of_orders": [{"order": "the ground state's order (spins opposed in none of the Cu–Cu pairs at 2.86 Å, none at 3.72 Å and all at 4.81 Å)", "energy_meV_per_magnetic_atom": -5.0}, {"order": "spins opposed in none of the Cu–Cu pairs at 2.86 Å, all at 3.72 Å and all at 4.81 Å", "energy_meV_per_magnetic_atom": -4.6}, {"order": "spins opposed in none of the Cu–Cu pairs at 2.86 Å, half at 3.72 Å and none at 4.81 Å", "energy_meV_per_magnetic_atom": -4.0}, {"order": "spins opposed in none of the Cu–Cu pairs at 2.86 Å, half at 3.72 Å and all at 4.81 Å", "energy_meV_per_magnetic_atom": -0.4}, {"order": "spins opposed in all of the Cu–Cu pairs at 2.86 Å, none at 3.72 Å and all at 4.81 Å", "energy_meV_per_magnetic_atom": -0.4}, {"order": "parallel spins", "energy_meV_per_magnetic_atom": 0}]}, "ground_state": {"method": "r²SCAN+U+rVV10", "program": "dft", "energy_above_hull_meV_per_atom": 89}, "notes_on_the_results": {"notes": ["By their coarse meshes of k-points, the list's energies can be several meV off.", "Another structure of this formula, one built by analogy with a form of PdAu₂F₈, in space group P2_1/c, lies 53 meV per atom below the crystal.", "Spins are parallel out to 3.72 Å, and opposed in all of the Cu–Cu pairs at 4.81 Å and in all at 4.83 Å. The spins form alternating (001) layers, 4.7 Å apart.", "This is the lowest state found from 13 collinear starts. The list's distances and energies, per Cu, are from rougher runs with fewer k-points, on the structure relaxed from parallel spins. With the two compared states relaxed and with the full k-points, this state lies 5.0 meV per Cu below parallel spins. The list leaves out further states, from −0.3 up.", "The electrons with a U may settle in several states, and this is the lowest that a search found in this cell."]}}